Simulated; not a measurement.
{"formula": "Lu2O3", "space_group": "Ia-3", "property": "band gap", "method": {"name": "HSE06, without phonons or spin–orbit coupling, but for the values that name the coupling", "program": "dft"}, "notes": ["The change that spin–orbit coupling makes to the gap is from HSE06 made self-consistent with it."], "caution": "The crystal's structure or ground state is in some doubt; see the notes after the results.", "structure": {"cell": {"a": 10.358}, "sites": [["Lu", "8a", 0, 0, 0], ["Lu", "24d", 0.2831, 0, 0.25], ["O", "48e", 0.0975, 0.1417, 0.6298]], "relaxed_in": "r²SCAN", "starting_structure": "a calculated one from the Materials Project"}, "values": {"band_gap_eV": 5.36, "gap_type": "direct", "valence_top_at": "Γ", "conduction_bottom_at": "Γ", "least_direct_gap_eV": 5.36, "band_gap_with_spin_orbit_eV": 5.32, "least_direct_gap_with_spin_orbit_eV": 5.32}, "measured": ["The measured band gap is 5.79 eV, at an unstated temperature, taken here to be of the form with space group Ia-3 (quoted by Gillen et al., arXiv:1208.0503, 2012).", "A measured gap includes the effects of vibrations and of spin–orbit coupling, which usually narrow it, and an optical one is lower again by the exciton's binding. Where the gap is indirect, a value that isn't said to be direct or indirect may be the lowest direct gap.", "Measured: band gap 5.5 eV (optical edge).", "Measured: band gap 5.8 eV (cubic).", "Measured: band gap 5.5 eV."], "ground_state": {"method": "r²SCAN", "program": "dft", "energy_above_hull_meV_per_atom": 0, "band_gap_eV": 4.1, "magnetic_order": "none"}, "notes_on_the_results": {"notes": ["The remaining notes are on the crystal's structure and ground state.", "Learned potentials relaxed some other structures of this formula and put them higher, and DFT didn't calculate them, so one may still be lower."], "on_the_method": {"known_error": "In our tests on crystals other than halides to which it gave 4 to 6 eV, HSE06 missed 14 measured band gaps by 0.4 eV on average, nearly always too narrow, and 28 edges of absorption by as much, either way."}}, "run_times": {"this_property": ["HSE06 single point, 2 runs (40 atoms): 55 s (2×2×2 k-mesh) and 1.8 min (3×3×3 k-mesh) on 16 vCPUs (AMD EPYC).", "r²SCAN+SOC single point with band energies (40 atoms, 3×3×3 k-mesh, with a search for the band edges): 19 min on 16 vCPUs (AMD EPYC).", "HSE06+SOC single point (40 atoms, 2×2×2 k-mesh): 8.3 min on 32 vCPUs (AMD EPYC).", "Together these used 10 vCPU-hours."]}}